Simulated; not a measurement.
{"material": "AlN with Zn on 8.33% of the cation sites and Si on 8.33% of the cation sites, as a (0001) film at -2% biaxial strain", "wanted": "its permittivity, stiffness and piezoelectric constants", "series": ["AlN with 4 X on cation sites and 4 Si on cation sites, in a cell of 48 formula units, as a film at -2% strain: the element X changes", "AlN with 4 Zn on cation sites and 4 X on cation sites, in a cell of 48 formula units, as a film at -2% strain: the element X changes", "AlN with 4 Zn on cation sites and 4 Si on cation sites, in a cell of 48 formula units, as a film: the strain changes", "AlN with n Zn on cation sites and n Si on cation sites, in a cell of 48 formula units, as a film at -2% strain: the number n changes"], "method": "Plane-wave PAW DFT in our DFT code, at 0 K, in a neutral periodic cell of 48 formula units, Al40Zn4Si4N48, with a smooth cutoff centred at 570 eV (510 in HSE06). Structures were searched with the learned potential PET-MAD, and relaxed on the forces of r²SCAN+rVV10. The cations are in one fixed quasi-random arrangement. The film is a bulk cell with no surfaces, whose plane is held at this strain from the same composition's stress-free wurtzite phase (positive is tensile). Its height is free. Values in r²SCAN, PBEsol and LDA are each relaxed again in that functional, on its own lattice. Gaps are between the last filled and the first empty level on four k-points that include Γ, after a search for lower electronic states, and HSE06's are on the r²SCAN+rVV10 structures. Optical permittivities and Born charges are by perturbation theory, on k-points that our DFT code refines. The ions' harmonic response, the stiffness and the Berry phases are by finite differences on the k-point (¼, ¼, ¼).", "definitions": "Permittivities are relative and at fixed strain, stiffnesses are at fixed field, and piezoelectric constants are the proper ones. All are those of one domain, with no part from moving walls, hopping defects or a change of phase. Axis 3 is c, from a cation to the anion that it bonds along c, and the tensors are averaged about it. d33f = e33/C33 and e31f = e31 − e33·C13/C33 are a clamped film's, kt² = e33²/(e33² + ε₀·ε33·C33), and the sound speed is the longitudinal one at open circuit. Stiffnesses are the slopes of the stress in the strained state, and C13 is that of σ3. The effective polar frequency is that at which one vibration with all the Born charges' strength would give the ions' part of the permittivity. The shifts are means along axis 3, for a field or a strain along it, and linearity is tested only there. Coordinations are Hoppe's effective ones.", "known_errors": ["Mean errors of r²SCAN+rVV10 against measurements at room temperature, with marks that were set beforehand: undoped wurtzites' stiffness, 5% on 15 values (mark 10%); undoped wurtzites' piezoelectric constants, 17% on 6 values (mark 20%); undoped wurtzites' static permittivity, 8% on 5 values (mark 15%); AlScN's stiffness, 5% on 14 values (mark 10%) and 8% on 6 changes with doping (mark 50%); AlScN's piezoelectric constants e, 10% on 11 values (mark 20%) and 22% on 2 changes with doping (mark 50%); AlScN's piezoelectric constants d, 13% on 7 values (mark 30%); d33 in wurtzite alloys other than AlScN, 57% on 4 values (mark 30%), which misses; their gain in d33, 37% on 6 changes with doping (mark 50%); AlN alloys' coupling, 36% on 7 values (mark 30%) and 65% on 2 changes with doping (mark 50%), which misses; AlN alloys' sound speed, 6% on 5 values (mark 7%) and 20% on 3 changes with doping (mark 50%); AlN alloys' static permittivity, 19% on 8 values (mark 20%); wurtzites' optical permittivity, 12% on 11 values (mark 10%) and 37% on 5 changes with doping (mark 50%), which misses.", "For AlN and its alloys alone, the sizes were off by these amounts: static permittivity −35 to +15% (9 values); constants e −13 to +24% (14 values); constants d −22 to +28% (9 values); coupling −4 to +94% (7 values); stiffness −16 to +14% (19 values); optical permittivity −6 to −3% (3 values).", "Most alloys' measured values are films' or resonators', and laboratories differ by up to about half, so that error may not all be the method's. Strained films, GaN's piezoelectric constants and hosts other than AlN, GaN and ZnO weren't checked against measurements.", "Against denser k-meshes, in three alloys, the semilocal permittivities, stiffnesses and e33 moved by 0.2% at most, and the shears' e by under 2%.", "In 8 polar cells VASP, along our DFT code's patterns of shifts, differed on average by 12.6% in the ions' part of ε33, 1.2% in e33 and 0.3% in C33.", "In 12 nitride alloys, the standard deviation between two or three quasi-random arrangements was 0 to 8% in e33, 1 to 12% in d33f and 0 to 5% in ε33."], "phases": {"wurtzite": {"static_permittivity_33": {"r²SCAN+rVV10": 9.2, "r²SCAN": 9.25, "PBEsol": 9.84, "LDA": 9.56}, "static_permittivity_11": {"r²SCAN+rVV10": 7.82, "r²SCAN": 7.83, "PBEsol": 8.35, "LDA": 8.15}, "optical_permittivity_33": {"r²SCAN+rVV10": 4.55, "r²SCAN": 4.54, "PBEsol": 4.97, "LDA": 4.86}, "optical_permittivity_11": {"r²SCAN+rVV10": 4.28, "r²SCAN": 4.27, "PBEsol": 4.65, "LDA": 4.56}, "e33_C_per_m2": {"r²SCAN+rVV10": 1.06, "r²SCAN": 1.02, "PBEsol": 1.13, "LDA": 1.19}, "e31_C_per_m2": {"r²SCAN+rVV10": -0.7, "r²SCAN": -0.68, "PBEsol": -0.74, "LDA": -0.76}, "e15_C_per_m2": {"r²SCAN+rVV10": -0.46, "r²SCAN": -0.44, "PBEsol": -0.48, "LDA": -0.5}, "d33f_pm_per_V": {"r²SCAN+rVV10": 2.43, "r²SCAN": 2.34, "PBEsol": 2.77, "LDA": 2.79}, "e31f_C_per_m2": {"r²SCAN+rVV10": -0.97, "r²SCAN": -0.94, "PBEsol": -1.04, "LDA": -1.09}, "thickness_coupling_kt2_percent": {"r²SCAN+rVV10": 3.1, "r²SCAN": 2.8, "PBEsol": 3.5, "LDA": 3.8}, "C33_GPa": {"r²SCAN+rVV10": 437, "r²SCAN": 434, "PBEsol": 407, "LDA": 428}, "C11_GPa": {"r²SCAN+rVV10": 435, "r²SCAN": 433, "PBEsol": 403, "LDA": 422}, "C12_GPa": {"r²SCAN+rVV10": 169, "r²SCAN": 167, "PBEsol": 163, "LDA": 172}, "C13_GPa": {"r²SCAN+rVV10": 112, "r²SCAN": 109, "PBEsol": 111, "LDA": 118}, "C44_GPa": {"r²SCAN+rVV10": 109, "r²SCAN": 109, "PBEsol": 98, "LDA": 102}, "sound_speed_along_c_km_per_s": {"r²SCAN+rVV10": 11.12, "r²SCAN": 11.09, "PBEsol": 10.79, "LDA": 10.95}, "gap_eV": {"r²SCAN+rVV10": 4.0, "r²SCAN": 4.01, "PBEsol": 3.32, "LDA": 3.55, "HSE06": 4.85}, "lattice_constants_A": {"r²SCAN+rVV10": [3.039, 5.043], "r²SCAN": [3.043, 5.048], "PBEsol": [3.047, 5.056], "LDA": [3.022, 5.016]}, "what_explains_them_in_r²SCAN+rVV10": {"c_over_a": 1.659, "mean_u": 0.3752, "least_and_most_buckling_of_a_column_A": [0.55, 0.7], "volume_per_cation_site_A3": 20.16, "density_g_per_cm3": 3.647, "by_element": {"Al": {"coordination": 3.9, "bond_A": 1.865, "bader_charge_e": 2.5, "born_charge_11_33_e": [2.55, 2.69], "shift_against_N_pm_per_MV_per_cm": 0.2, "shift_against_N_pm_per_percent_of_strain": 0.77}, "Zn": {"coordination": 4.0, "bond_A": 1.99, "bader_charge_e": 1.1, "born_charge_11_33_e": [1.68, 1.88], "shift_against_N_pm_per_MV_per_cm": 0.19, "shift_against_N_pm_per_percent_of_strain": 0.77}, "Si": {"coordination": 4.0, "bond_A": 1.764, "bader_charge_e": 3.16, "born_charge_11_33_e": [3.08, 3.33], "shift_against_N_pm_per_MV_per_cm": 0.15, "shift_against_N_pm_per_percent_of_strain": 0.71}, "N": {"coordination": 3.9, "bond_A": 1.86, "bader_charge_e": -2.44, "born_charge_11_33_e": [-2.52, -2.67]}}, "mean_stress_in_the_plane_GPa": -10.3, "effective_polar_frequency_11_33_per_cm": [690, 636], "ions'_part_of_the_permittivity_33": {"linear": 4.65, "between fields of ±1 MV/cm": 4.65}, "with_the_ions_clamped": {"e33_C_per_m2": -0.57, "C33_GPa": 527}, "ions'_part_of_e33_C_per_m2": {"linear": 1.64, "between strains of ±0.5%": 1.64}}}}, "changes": {"from": "AlN with Zn on 8.33% of the cation sites and Si on 8.33% of the cation sites, as a (0001) film at 0% biaxial strain", "the wurtzite phase's static permittivity along c": {"r²SCAN+rVV10": -0.34, "r²SCAN": -0.32, "PBEsol": -0.39, "LDA": -0.38, "methods_agree_on_the_sign": "yes"}, "the wurtzite phase's e33, in C/m²": {"r²SCAN+rVV10": -0.34, "r²SCAN": -0.32, "PBEsol": -0.35, "LDA": -0.35, "methods_agree_on_the_sign": "yes"}, "the wurtzite phase's d33 with its plane clamped, in pm/V": {"r²SCAN+rVV10": -1.24, "r²SCAN": -1.2, "PBEsol": -1.43, "LDA": -1.39, "methods_agree_on_the_sign": "yes"}, "the wurtzite phase's thickness coupling kt², in %": {"r²SCAN+rVV10": -2.6, "r²SCAN": -2.5, "PBEsol": -2.9, "LDA": -3.0, "methods_agree_on_the_sign": "yes"}, "the wurtzite phase's C33, in GPa": {"r²SCAN+rVV10": 56, "r²SCAN": 55, "PBEsol": 55, "LDA": 59, "methods_agree_on_the_sign": "yes"}}, "r²SCAN+rVV10_structure_of_the_wurtzite_phase": {"cell_A": [[9.116, 0.0, 0.0], [0.0, 10.526, 0.0], [0.0, 0.0, 10.085]], "fractional_positions": {"Al": "0.9983 0.9995 0.9982; 0.1677 0.2494 0.9974; 0.0010 0.1664 0.2497; 0.1654 0.4140 0.2510; 0.0025 0.9997 0.5010; 0.1693 0.2479 0.5021; 0.9996 0.1671 0.7498; 0.1693 0.4171 0.7463; 0.0006 0.4991 0.9964; 0.1686 0.7502 0.9976; 0.9987 0.6658 0.2531; 0.1680 0.9183 0.2508; 0.0006 0.5013 0.5032; 0.1633 0.7520 0.5021; 0.0004 0.6675 0.7503; 0.1658 0.9166 0.7517; 0.3353 0.9985 0.9957; 0.5011 0.2500 0.9988; 0.3338 0.1653 0.2488; 0.4984 0.4157 0.2487; 0.4964 0.2486 0.5023; 0.3350 0.1655 0.7509; 0.3325 0.5008 0.9996; 0.4996 0.7479 0.9950; 0.5011 0.9195 0.2520; 0.5011 0.7518 0.4999; 0.5005 0.9157 0.7506; 0.8318 0.2512 0.9963; 0.6641 0.1671 0.2522; 0.6638 0.0001 0.5005; 0.8332 0.2477 0.5005; 0.6651 0.1672 0.7491; 0.8325 0.4169 0.7492; 0.6676 0.5002 0.9959; 0.8321 0.7512 0.9959; 0.8314 0.9194 0.2545; 0.6656 0.5002 0.5001; 0.8347 0.7523 0.5023; 0.6668 0.6668 0.7478; 0.8337 0.9174 0.7491", "Zn": "0.3325 0.0006 0.5058; 0.4998 0.4177 0.7524; 0.3345 0.6679 0.7510; 0.6676 0.0009 0.0003", "Si": "0.3330 0.6632 0.2505; 0.3319 0.4979 0.4982; 0.8354 0.4167 0.2515; 0.6689 0.6660 0.2535", "N": "0.9983 0.9990 0.1871; 0.1661 0.2514 0.1856; 0.0007 0.1688 0.4360; 0.1721 0.4216 0.4377; 0.0001 0.0024 0.6874; 0.1663 0.2499 0.6885; 0.9992 0.1679 0.9391; 0.1678 0.4173 0.9370; 0.9915 0.4957 0.1915; 0.1759 0.7427 0.1932; 0.9981 0.6643 0.4368; 0.1580 0.9107 0.4315; 0.0000 0.4993 0.6881; 0.1568 0.7545 0.6840; 0.0005 0.6655 0.9423; 0.1650 0.9160 0.9416; 0.3344 0.9977 0.1854; 0.5005 0.2522 0.1882; 0.3324 0.1768 0.4307; 0.4920 0.4234 0.4370; 0.3322 0.9989 0.7020; 0.4991 0.2425 0.6837; 0.3339 0.1677 0.9400; 0.4992 0.4193 0.9545; 0.3306 0.5072 0.1937; 0.5015 0.7360 0.1961; 0.3329 0.6574 0.4288; 0.5067 0.9105 0.4328; 0.3247 0.4973 0.6653; 0.5103 0.7526 0.6801; 0.3326 0.6648 0.9501; 0.4937 0.9091 0.9366; 0.6676 0.0015 0.1992; 0.8319 0.2619 0.1909; 0.6659 0.1702 0.4379; 0.8340 0.4166 0.4264; 0.6679 0.0006 0.6873; 0.8343 0.2519 0.6856; 0.6673 0.1774 0.9335; 0.8343 0.4186 0.9379; 0.6768 0.5045 0.1966; 0.8233 0.7454 0.1916; 0.6684 0.6650 0.4261; 0.8339 0.9172 0.4401; 0.6772 0.5048 0.6803; 0.8339 0.7495 0.6871; 0.6673 0.6653 0.9382; 0.8428 0.9113 0.9333"}}, "run_times": ["one phase's search with PET-MAD, and its r²SCAN+rVV10 relaxations in our DFT code (96 atoms): 165 s on 4 vCPUs (AMD EPYC).", "one phase's search with PET-MAD, and its r²SCAN+rVV10 relaxations in our DFT code (96 atoms): 112 s on 8 vCPUs (AMD EPYC).", "one phase's r²SCAN+rVV10 relaxations in our DFT code as a clamped film, with starts and steps from PET-MAD (96 atoms): 166 s on 8 vCPUs (Intel Xeon).", "r²SCAN+rVV10 relaxations and responses to fields and strains, for 1 phase, in our DFT code (96 atoms): 1,254 s on 16 vCPUs (Intel Xeon).", "the phases relaxed again in r²SCAN, in our DFT code, with steps from PET-MAD (96 atoms): 162 s on 8 vCPUs (Intel Xeon).", "r²SCAN relaxations and responses to fields and strains, for 1 phase, in our DFT code (96 atoms): 382 s on 16 vCPUs (AMD EPYC).", "the phases relaxed again in PBEsol, in our DFT code, with steps from PET-MAD (96 atoms): 78 s on 8 vCPUs (Intel Xeon).", "PBEsol relaxations and responses to fields and strains, for 1 phase, in our DFT code (96 atoms): 214 s on 16 vCPUs (AMD EPYC).", "the phases relaxed again in LDA, in our DFT code, with steps from PET-MAD (96 atoms): 59 s on 8 vCPUs (Intel Xeon).", "LDA relaxations and responses to fields and strains, for 1 phase, in our DFT code (96 atoms): 245 s on 16 vCPUs (AMD EPYC).", "HSE06 single points in our DFT code, with a search for lower electronic states (96 atoms): 10 s on one H100."]}